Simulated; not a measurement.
{"formula": "Cs2GaH3P4O14", "space_group": "P2_1/c", "property": "surface energy and band edges", "of": {"face": "(0 1 1)", "terminations": ["half a plane of H, with CsHO at 0.29 Å beneath it as cut", "half a plane of H, with CsHO at 0.29 Å beneath it as cut"]}, "method": {"name": "r²SCAN on a slab", "program": "dft"}, "notes": ["The cut leaves half of one plane on each side, and a face that ends in a whole plane can have very different values.", "The cut breaks 17.0 Cs–O (3.14 to 3.77 Å) and 4.2 H–O (1.02 to 1.20 Å) bonds per nm², for the two new faces together.", "The slab's two sides end in the same planes, but their atoms may lie differently, so its energy and stress are their means, and any pair of numbers has one for each.", "The slab is bare and stoichiometric. A learned potential (PET-OMat) chose its cut.", "The remaining notes are on the crystal's structure and ground state.", "The gap in r²SCAN is typically 20 to 30% too narrow, by our tests."], "caution": "Some of these results are doubtful; see the notes after them.", "values": {"mean_surface_energy_J_per_m2": null, "ionisation_energy_eV": null, "electron_affinity_eV": null}, "structure": {"cell": {"a": 5.089, "b": 7.975, "c": 17, "beta": 100.11}, "sites": [["Cs", "4e", 0.0208, 0.0938, 0.6357], ["Ga", "2a", 0, 0, 0], ["H", "2d", 0.5, 0, 0.5], ["H", "4e", 0.3443, 0.6866, 0.232], ["P", "4e", 0.3363, 0.5672, 0.6746], ["P", "4e", 0.4683, 0.224, 0.958], ["O", "4e", 0.1254, 0.0212, 0.1159], ["O", "4e", 0.2085, 0.7275, 0.7064], ["O", "4e", 0.2, 0.2055, 0.9841], ["O", "4e", 0.3033, 0.6409, 0.4864], ["O", "4e", 0.4381, 0.1395, 0.8714], ["O", "4e", 0.4738, 0.5899, 0.0545], ["O", "4e", 0.4725, 0.0373, 0.2424]], "relaxed_in": "r²SCAN", "starting_structure": "a calculated one from the Materials Project", "slab": {"atoms": 144, "thickness_A": 21.6, "surface_cell": {"a": 5.09, "b": 18.66, "gamma": 96.5}}}, "ground_state": {"method": "r²SCAN", "program": "dft", "energy_above_hull_meV_per_atom": 0, "magnetic_order": "none"}, "notes_on_the_results": {"notes": ["As cut, the slab has an electric field inside, from a polar cut or from charge that passes between its sides, and it wasn't relaxed. Another termination of this face needn't have one. Such a field tilts a slab's levels, and makes its energy depend on its thickness. So its figures are unreliable, and none is given as a value."], "on_the_method": {"known_error": "None applies, since it gives no value."}}, "run_times": {"this_property": ["The learned potential PET-OMat, first guess at the structure, which DFT may not use (48 atoms): 19 s on 4 vCPUs (AMD EPYC).", "The learned potential PET-OMat, screening and relaxations of candidate slabs, 6 runs: from 11 s (at most 128 atoms) to 19 min (at most 200 atoms, 9 faces) on 16 vCPUs (Intel Xeon), summing to 41 min.", "r²SCAN relaxation in a fixed cell, 6 runs (cell with vacuum): from 69 s (48 atoms, 12 k-points, 9 steps) to 9.1 min (240 atoms, 3 k-points, 16 steps) on 16 vCPUs (Intel Xeon), summing to 26 min.", "r²SCAN single point, 15 runs: from 15 s (48 atoms, 24 k-points) to 10 min (144 atoms, 33 k-points, cell with vacuum) on 16 vCPUs (Intel Xeon), summing to 42 min.", "r²SCAN single point (48 atoms, 6 k-points, cell with vacuum): 60 s on 4 vCPUs (Intel Xeon).", "r²SCAN single point with band energies, 4 runs: from 12 s (48 atoms, 18 k-points, bands at 1 k-point) to 10 min (240 atoms, 6 k-points, bands at 10 k-points, cell with vacuum) on 16 vCPUs (Intel Xeon), summing to 22 min.", "r²SCAN single point with band energies (48 atoms, 8 k-points, bands at 1 k-point): 19 s on 4 vCPUs (Intel Xeon).", "HSE06 single point, 2 runs (48 atoms): 25 s (8 k-points) and 69 s (6 k-points, cell with vacuum) on 16 vCPUs (Intel Xeon).", "Together these used 36 vCPU-hours.", "These runs were for 5 cuts of its faces together."]}}